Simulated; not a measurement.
{"formula": "CaMn2O4", "space_group": "Pnma", "property": "band gap", "method": {"name": "HSE06, without phonons or spin–orbit coupling", "program": "dft", "known_error": "In our tests on 44 magnetic insulators of 3d metals, HSE06 missed the measured gap, mostly an edge of absorption, by 0.7 eV on average, and was usually too wide."}, "notes": ["HSE06 can hold up moments and open a false gap in a compound that is really a metal, as many with one d electron or a mixed valence are.", "The remaining notes are on the crystal's structure and ground state.", "r²SCAN+U can choose the wrong magnetic order, or give one to a crystal that really has none."], "structure": {"cell": {"a": 9.083, "b": 3.108, "c": 10.573}, "sites": [["Ca", "4c", 0.2431, 0.25, 0.1589], ["Mn", "4c", 0.0639, 0.25, 0.3908], ["Mn", "4c", 0.0784, 0.25, 0.8959], ["O", "4c", 0.0862, 0.25, 0.5692], ["O", "4c", 0.2805, 0.25, 0.838], ["O", "4c", 0.3875, 0.25, 0.5305], ["O", "4c", 0.4843, 0.25, 0.2764]], "relaxed_in": "r²SCAN+U (U = 1.7 eV on Mn)", "starting_structure": "a calculated one from the Materials Project"}, "values": {"band_gap_eV": 1.64, "gap_type": "direct", "valence_top_at": "Γ", "conduction_bottom_at": "Γ", "least_direct_gap_eV": 1.64, "sizes_of_the_largest_moments_within_atomic_spheres_μB": {"Mn": 3.35}}, "measured": ["Measured on CaMn2O4 (orthorhombic, Pbcm): ordered moment 3.6 μB (for Mn, 4.2 K)."], "ground_state": {"method": "r²SCAN+U", "program": "dft", "energy_above_hull_meV_per_atom": 52, "band_gap_eV": 0.28, "magnetic_order": "antiferromagnetic"}, "notes_on_the_results": {"notes": ["The remaining notes are on the crystal's structure and ground state.", "The crystal lies 52 meV per atom above another structure of this formula, a measured one (COD 9012372) in space group Pbcm."]}, "run_times": {"this_property": ["HSE06 single point with band energies, 2 runs (28 atoms, 24 k-points, spin-polarised): 91 s (bands at 2 k-points) and 2.7 min (bands at 4 k-points) on 16 vCPUs (Intel Xeon)."]}}